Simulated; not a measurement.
{"formula": "Sc8PtGa2", "space_group": "C2/m", "property": "plasma frequency and Fermi velocity", "method": {"name": "r²SCAN", "program": "The DFT code and BoltzTraP2 26.3.1", "known_error": "In our tests on 28 metals, its plasma frequencies missed the measured ones by 13% in the median and were mostly too high, most of all in the magnets Fe and FeSn, at 1.7 and 2.6 times the measured."}, "notes": ["BoltzTraP2 interpolated the bands from 684 irreducible k-points. The sums over the Fermi surface are at 300 K, without spin–orbit coupling. The plasma frequency is Drude's, unscreened. All electrons are taken to have one mean free path λ, which isn't calculated. Correlations that make electrons heavier are left out."], "structure": {"cell": {"a": 17.531, "b": 4.585, "c": 6.103, "beta": 104.6}, "sites": [["Sc", "4i", 0.0909, 0, 0.4623], ["Sc", "4i", 0.1554, 0, 0.9936], ["Sc", "4i", 0.2839, 0, 0.6734], ["Sc", "4i", 0.4745, 0, 0.2171], ["Pt", "2a", 0, 0, 0], ["Ga", "4i", 0.3179, 0, 0.2479]], "relaxed_in": "r²SCAN", "starting_structure": "a calculated one from the Alexandria database"}, "values": {"plasma_frequency_eV": 1.72, "rms_fermi_velocity_1e5_m_per_s": 1.72, "resistivity_times_mean_free_path_1e-16_ohm_m2": 31.1, "lowest_plasma_frequency_eV": 1.53, "highest_plasma_frequency_eV": 1.99, "resistivity_times_mean_free_path_along_best_axis_1e-16_ohm_m2": 23.8, "resistivity_times_mean_free_path_along_worst_axis_1e-16_ohm_m2": 40.4}, "ground_state": {"method": "r²SCAN", "program": "dft", "energy_above_hull_meV_per_atom": 73, "magnetic_order": "none"}, "notes_on_the_results": {"notes": ["The plasma frequency is 1.99 eV at 13° from the normal to the ab plane, 1.60 along b and 1.53 at 13° from a, with a root mean square of 1.72. On their own k-mesh, these sums have 0.82 states per eV and atom at the Fermi level.", "The resistivity times λ is 23.8 × 10⁻¹⁶ Ω m² at 10° from the normal to the ab plane, 33.8 along b and 40.4 at 10° from a, with a harmonic mean of 31.1."]}, "run_times": {"this_property": ["r²SCAN single point with band energies, 5 runs (11 atoms, 200 k-points): from 16 s (bands at 94 k-points) to 28 s (bands at 684 k-points) on 16 vCPUs (AMD EPYC), summing to 1.8 min.", "BoltzTraP2, band interpolation and Boltzmann transport, 3 runs (11 atoms, 8 bands): from 3 s (94 irreducible k-points) to 5 s (684 irreducible k-points) on 4 vCPUs (AMD EPYC), summing to 11 s.", "Together these used 30 vCPU-minutes."]}}